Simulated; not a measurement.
{"formula": "AcGaZrO5", "space_group": "C2/c", "property": "Bader charges", "method": {"name": "r²SCAN, with Bader's analysis of the density", "program": "our DFT code", "known_error": "In our tests on over 100 crystals, our DFT code's and VASP's mean charges of an element differed by 0.01 e in the median, and by about 0.3 e at most, in perchlorates, where our DFT code's match a calculation with all the electrons."}, "notes": ["A Bader charge is not an oxidation state: in a salt it's usually smaller, and in an alloy it also counts how the atoms share the space.", "Our own script averages the atoms' charges, and gives any maximum of the density on a bond between two like atoms of a non-metal or metalloid to those atoms.", "The values leave out spin–orbit coupling.", "The remaining notes are on the crystal's structure and ground state.", "The gap in r²SCAN is typically 20 to 30% too narrow, by our tests."], "structure": {"cell": {"a": 6.951, "b": 9.544, "c": 7.52, "beta": 111.51}, "sites": [["Ga", "4e", 0, 0.3174, 0.25], ["Ac", "4e", 0, 0.6657, 0.25], ["Zr", "4a", 0, 0, 0], ["O", "4e", 0, 0.9215, 0.25], ["O", "8f", 0.1053, 0.2056, 0.1065], ["O", "8f", 0.1848, 0.4395, 0.4214]], "relaxed_in": "r²SCAN", "starting_structure": "a calculated one from the Alexandria database"}, "values": {"mean_charges_e": {"Ga": 1.9, "Ac": 2.34, "Zr": 2.69, "O": -1.39}, "mean_basin_volumes_Å3": {"Ga": 9.0, "Ac": 21.8, "Zr": 10.0, "O": 15.0}}, "ground_state": {"method": "r²SCAN", "program": "our DFT code", "energy_above_hull_meV_per_atom": 20, "magnetic_order": "none"}, "run_times": {"this_property": ["Our DFT code, r²SCAN single point with Bader charges (16 atoms, 180 k-points): 14 s on 16 vCPUs (Intel Xeon)."]}}